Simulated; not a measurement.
{"stack_from_the_bottom_up": "Mo(110) | about 7 Å of melt-quenched MoO2 | Rh(111)", "subject": "The electrical resistance and the adhesion of a thin melt-quenched film between two conductors, as at the floor of a via in a chip's wiring.", "series": ["Mo(110) | about 7 Å of melt-quenched MoO2 | another conductor (what changes is that conductor, and with it the match of the lattices)"], "method": {"structure": "Plane-wave PAW r²SCAN in our DFT code, at 0 K, with a smooth cutoff centred on 540 eV and no spin–orbit coupling. The slab has 199 atoms and 96 Å², with vacuum beyond it and a dipole correction. Its crystals share one plane lattice, at which each bulk was relaxed along the normal. Each lead's outer planes keep that bulk's spacing, and the upper ones move as one block. The rest was relaxed with 10 k-points in the plane and 0.2 eV of Gaussian smearing, with spin. The samples were first relaxed without spin.", "search": "The film's atoms were placed at random and heated to 3750 K between frozen leads, at a chosen density, on the learned potential PET-MAD-XS. It was cooled at once or within up to 7 ps (with every mass set to 40 u), and then briefly warmed to 700 K with the leads and its thickness free. Of 45 such quenches, PET-MAD picked the lowest that kept both leads whole and were nowhere much ordered, or else the least ordered. r²SCAN relaxed 3, which can order one further, and its lowest is given. So they're small samples of a very fast quench, chosen against order, and neither the film's lowest form nor a deposited film.", "resistance": "Landauer transmission at zero bias between two semi-infinite perfect crystals, from plane-wave PAW DFT in our DFT code, in r²SCAN, PBEsol and LDA, all on one structure. The junction's potential comes from a slab of 344 atoms, with about 15 Å or more of each crystal, k-points that span 38 Å or more, a Gaussian smearing of 0.1 eV and no search for lower electronic states. Each crystal's potential comes from a bulk run of its own. The plane waves fade out smoothly around 540 eV in r²SCAN, 510 eV in PBEsol and 540 eV in LDA. The conductance per area, G, is averaged over the electrons' energies at 300 K, with the atoms at rest, and is summed over 50 inequivalent k-points in r²SCAN, on a fixed mesh of 12×8. With G₁ and G₂ the perfect crystals' ballistic conductances, the specific resistance is 1/G − (1/G₁ + 1/G₂)/2, a formula that takes the arriving electrons' directions to be randomised. G is both spins' sum, as if they mixed freely in the crystals. 1 fΩ m² is 10⁻¹⁵ Ω m².", "adhesion": "The stack is parted at the weakest rigid cut that was found, which may run through the film, along one of its faces or just inside a lead. The rigid work of separation leaves each half's atoms as they were. The potentials ranked 80 partings, and r²SCAN their best 2. The relaxed work is the same cut's, and is lowered by any energy that the quenched film frees by rearranging, so that cut or another may relax to much less. The whole film is also parted rigidly from each lead, which strips off any of its light atoms that have bonded to that lead, and can leave one with no neighbour. Each half keeps the stack's plane lattice, and for the relaxed work was shaken and relaxed by r²SCAN, with no search for reconstructions. The energies are single points with 18 k-points and 0.15 eV of smearing, extrapolated to none, each with a search for lower electronic states, which tries other magnetic orders in r²SCAN only. PBEsol and RPBE use r²SCAN's structures, scaled evenly to their own mean volume of the two leads."}, "checks_and_errors": {"resistance": "This method missed its lab check. On sharp joins of 27 pairs of elemental metals, the main method differed from the resistances measured in cold, mostly sputtered multilayers by a factor of 1.8 on average, with 16 too high, and several off by over threefold. A magnet counted by a quarter of the sum of its two spins' resistances. Without the 4 pairs that mix most in those samples the mean factor was 1.6. Where two pairs' measurements differ by over 75%, it ordered them rightly 83% of the time. Through a layer of h-BN it was many orders of magnitude under the one measurement, whose transferred sheet may not have been in clean contact. We found no usable measurement for a conducting liner, a residue or a compound's join. As a second code, SIESTA with TBtrans repeated 88 of our smaller junctions in PBEsol, on the same structures and by the same formula. Of those, 53 had a liner or residue, and 81 were drawn at random. It gave no result on 2 more. It hadn't finished 2 more. Our DFT code's whole resistance differed from SIESTA's by a median 1.9%, and by at most 17%.", "adhesion": "Works of adhesion missed our lab check, on 12 similar pairs, nearly all with Cu. Clean cells at 0 K differed from the measurements, most of which were made hot, by 99% of their size on average (10 too high).", "our_tests_of_these_stacks": "In 12 stacks without a quenched film, longer leads with refined k-points moved the resistance by under 4%, but by 9% through graphene, and in eight denser k-points moved the work by under 1%. The other samples show how much the arrangement matters. No wider repeat or slower quench was tried.", "limits": "Each sample is one small periodic patch, whose atoms are at rest. Semilocal functionals can make an oxide or a nitride conduct too well."}, "layers_in_r²SCAN": {"lower Mo": {"crystal": "bcc", "surface_cells": 14, "principal_strains_in_the_plane_percent": [-0.6, -1.6], "strain_along_the_normal_percent": 1.0}, "MoO2": {"atoms": {"Mo": 18, "O": 36}, "atoms_per_nm2": 56.2, "range_of_their_heights_A": 5.97}, "upper Rh": {"crystal": "fcc", "surface_cells": 15, "principal_strains_in_the_plane_percent": [1.7, 0.7], "strain_along_the_normal_percent": -0.6, "least_angle_between_its_closest_rows_and_those_of_the_crystal_below_deg": 11}}, "resistance": {"by_method": {"r²SCAN": {"specific_resistance_fOhm_m2": 15.5, "conductance_per_fOhm_m2": 0.06196, "perfect_crystal's_ballistic_conductance_per_fOhm_m2": {"lower Mo": 1.18, "upper Rh": 2.17}, "percent_of_channels_reflected": {"lower Mo": 94.8, "upper Rh": 97.1}, "percent_that_must_reflect_for_want_of_a_channel_at_the_same_wavevector_of_this_cell": {"lower Mo": 0.0, "upper Rh": 46.0}, "specific_resistance_by_spin_fOhm_m2": {"up": 24.8, "down": 40.9}, "change_in_the_resistance_on_every_other_k_point_percent": -0.4}, "PBEsol": {"specific_resistance_fOhm_m2": 7.3, "conductance_per_fOhm_m2": 0.126, "perfect_crystal's_ballistic_conductance_per_fOhm_m2": {"lower Mo": 1.22, "upper Rh": 2.16}, "percent_of_channels_reflected": {"lower Mo": 89.7, "upper Rh": 94.2}, "percent_that_must_reflect_for_want_of_a_channel_at_the_same_wavevector_of_this_cell": {"lower Mo": 0.0, "upper Rh": 43.0}, "specific_resistance_by_spin_fOhm_m2": {"up": 12.1, "down": 18.3}, "change_in_the_resistance_on_every_other_k_point_percent": 0.6}, "LDA": {"specific_resistance_fOhm_m2": 5.38, "conductance_per_fOhm_m2": 0.1663, "perfect_crystal's_ballistic_conductance_per_fOhm_m2": {"lower Mo": 1.24, "upper Rh": 2.16}, "percent_of_channels_reflected": {"lower Mo": 86.6, "upper Rh": 92.3}, "percent_that_must_reflect_for_want_of_a_channel_at_the_same_wavevector_of_this_cell": {"lower Mo": 0.0, "upper Rh": 43.0}, "specific_resistance_by_spin_fOhm_m2": {"up": 10.5, "down": 11.1}, "change_in_the_resistance_on_every_other_k_point_percent": 0.3}}, "range_across_methods_as_percent_of_their_mean": 107.7, "what_it_adds_to_a_via_of_10_by_10_nm_in_r²SCAN_ohm": 155, "spin": "r²SCAN's resistance is with spin, and with moments of up to 1.4 μB at or near the film. Without spin the same structure has 6.29 fΩ m² (59% less). PBEsol and LDA kept moments too, so the value without spin needn't be the truer one.", "r²SCAN_without_spin": {"specific_resistance_fOhm_m2": 6.29, "conductance_per_fOhm_m2": 0.1441, "perfect_crystal's_ballistic_conductance_per_fOhm_m2": {"lower Mo": 1.18, "upper Rh": 2.17}, "percent_of_channels_reflected": {"lower Mo": 87.8, "upper Rh": 93.4}, "percent_that_must_reflect_for_want_of_a_channel_at_the_same_wavevector_of_this_cell": {"lower Mo": 0.0, "upper Rh": 46.0}, "change_in_the_resistance_on_every_other_k_point_percent": -0.3}}, "adhesion": {"the weakest cut": {"rigid_work_of_separation_J_m2": {"r²SCAN": 1.64, "PBEsol": 1.62, "RPBE": 0.94}, "relaxed_work_of_separation_J_m2": {"r²SCAN": 0.82, "PBEsol": 0.81, "RPBE": 0.15}, "where": "The cut leaves 25 O + 8 Mo of the film below it and 11 O + 10 Mo above.", "work_functions_of_the_relaxed_faces_in_r²SCAN_eV": {"lower half": 4.83, "upper half": 5.07}}, "lower Mo | MoO2": {"rigid_work_of_parting_the_whole_film_from_that_lead_J_m2": {"r²SCAN": 9.7, "PBEsol": 9.78, "RPBE": 8.22}}, "MoO2 | upper Rh": {"rigid_work_of_parting_the_whole_film_from_that_lead_J_m2": {"r²SCAN": 5.63, "PBEsol": 6.24, "RPBE": 5.0}}}, "other_samples": [{"r²SCAN_energy_over_the_given_form_J_m2": 0.049, "r²SCAN_specific_resistance_fOhm_m2": 7.32, "r²SCAN_rigid_work_of_separation_J_m2": 2.46, "r²SCAN_relaxed_work_of_separation_J_m2": 0.54, "notes": ["The film is disordered, apart from any layering.", "The cut leaves 25 O + 8 Mo of the film below it and 11 O + 10 Mo above.", "As the halves relaxed, 22 of the film's 54 atoms moved by over 0.5 Å, and the furthest went 1.5 Å."]}, {"r²SCAN_energy_over_the_given_form_J_m2": 0.128, "r²SCAN_specific_resistance_fOhm_m2": 9.36, "r²SCAN_rigid_work_of_separation_J_m2": 2.87, "r²SCAN_relaxed_work_of_separation_J_m2": 1.27, "notes": ["The film is disordered, apart from any layering.", "The cut leaves 11 O of the film below it and 25 O + 18 Mo above.", "As the halves relaxed, 8 of the film's 54 atoms moved by over 0.5 Å, and the furthest went 1.0 Å."]}], "bonds_and_charges_in_r²SCAN": {"MoO2": {"its_atoms": {"O": {"atoms": 36, "mean_bader_charge_e": -1.1, "mean_hirshfeld_moment_muB": 0.0}, "Mo": {"atoms": 18, "mean_bader_charge_e": 1.85, "mean_hirshfeld_moment_muB": 0.04}}, "their_neighbours": {"O-O": {"shortest_A": 2.42}, "O-Mo": {"shortest_A": 1.66, "within_2.53_A": {"for_each_atom": 3.1, "mean_A": 2.05}}, "O-Rh": {"shortest_A": 2.91}, "Mo-O": {"shortest_A": 1.66, "within_2.53_A": {"for_each_atom": 4.3, "mean_A": 2.03}}, "Mo-Mo": {"shortest_A": 2.59, "within_3.48_A": {"for_each_atom": 2.6, "mean_A": 2.95}}, "Mo-Rh": {"shortest_A": 2.29, "within_3.44_A": {"for_each_atom": 1.7, "mean_A": 2.66}}}, "the_leads'_atoms_that_it_touches_beyond_that_range": {"Mo": {"atoms": 14, "mean_bader_charge_e": 0.67, "mean_hirshfeld_moment_muB": 0.0}, "Rh": {"atoms": 15, "mean_bader_charge_e": -0.25, "mean_hirshfeld_moment_muB": -0.02}}}, "the leads' deeper relaxed planes": {"lower Mo": {"Mo": {"atoms": 28, "mean_bader_charge_e": 0.03, "mean_hirshfeld_moment_muB": 0.0}}, "upper Rh": {"Rh": {"atoms": 30, "mean_bader_charge_e": -0.01, "mean_hirshfeld_moment_muB": -0.1}}}, "net_bader_charge_e_per_nm2": {"lower Mo": 10.4, "MoO2": -6.3, "upper Rh": -4.1}}, "notes": ["The film is disordered, apart from any layering: in its most ordered slice of 16 heavy atoms, the strongest Bragg peak off the normal has 0.73 of a lattice's amplitude, against 0.63 for random places.", "Of its 36 O atoms, the lower lead bonds to 11 and the upper to none.", "As the halves relaxed, 4 of the film's 54 atoms moved by over 0.5 Å, and the furthest went 0.7 Å.", "In PBEsol and LDA: some or all of the moments that the run started with faded.", "In LDA: the program warned of changed order.", "The largest moment between the leads is 1.4 μB in r²SCAN, 0.7 μB in PBEsol and 0.2 μB in LDA.", "r²SCAN found moments of up to 1.4 μB in the stack, 1.5 μB in the lower half, 0.5 μB in the upper half, 1.8 μB in the rigid lower half and 0.5 μB in the rigid upper half, counting the slab's far faces.", "PBEsol found moments of up to 0.6 μB in the stack, 0.8 μB in the lower half and 1.3 μB in the rigid lower half, counting the slab's far faces.", "RPBE found moments of up to 1.1 μB in the stack, 1.2 μB in the lower half and 1.6 μB in the rigid lower half, counting the slab's far faces."], "structure": {"about": "The relaxed slab. Its first 28 atoms and its next 30 are perfect crystal, which the lower and the upper lead continue.", "cell_A": [[8.1243, 0.0, 0.0], [1.4298, 11.8215, 0.0], [0.0, 0.0, 40.0]], "atoms_A": [["Mo", 6.007, 1.689, 8.751], ["Mo", 6.894, 4.222, 8.751], ["Mo", 7.781, 6.755, 8.751], ["Mo", 8.667, 9.288, 8.751], ["Mo", 0.0, 0.0, 8.751], ["Mo", 0.887, 2.533, 8.751], ["Mo", 1.773, 5.066, 8.751], ["Mo", 2.66, 7.6, 8.751], ["Mo", 3.547, 10.133, 8.751], ["Mo", 3.004, 0.844, 8.751], ["Mo", 3.89, 3.378, 8.751], ["Mo", 4.777, 5.911, 8.751], ["Mo", 5.664, 8.444, 8.751], ["Mo", 6.551, 10.977, 8.751], ["Mo", 7.509, 2.111, 6.5], ["Mo", 8.396, 4.644, 6.5], ["Mo", 1.158, 7.177, 6.5], ["Mo", 2.045, 9.711, 6.5], ["Mo", 1.502, 0.422, 6.5], ["Mo", 2.389, 2.955, 6.5], ["Mo", 3.275, 5.489, 6.5], ["Mo", 4.162, 8.022, 6.5], ["Mo", 5.049, 10.555, 6.5], ["Mo", 4.506, 1.267, 6.5], ["Mo", 5.392, 3.8, 6.5], ["Mo", 6.279, 6.333, 6.5], ["Mo", 7.166, 8.866, 6.5], ["Mo", 8.052, 11.399, 6.5], ["Rh", 1.346, 2.158, 31.112], ["Rh", 4.054, 2.158, 31.112], ["Rh", 6.762, 2.158, 31.112], ["Rh", 1.406, 11.615, 31.112], ["Rh", 4.115, 11.615, 31.112], ["Rh", 6.823, 11.615, 31.112], ["Rh", 8.162, 9.251, 31.112], ["Rh", 2.745, 9.251, 31.112], ["Rh", 5.454, 9.251, 31.112], ["Rh", 6.792, 6.886, 31.112], ["Rh", 1.376, 6.886, 31.112], ["Rh", 4.084, 6.886, 31.112], ["Rh", 5.423, 4.522, 31.112], ["Rh", 8.131, 4.522, 31.112], ["Rh", 2.715, 4.522, 31.112], ["Rh", 8.114, 1.366, 33.292], ["Rh", 2.698, 1.366, 33.292], ["Rh", 5.406, 1.366, 33.292], ["Rh", 8.175, 10.823, 33.292], ["Rh", 2.759, 10.823, 33.292], ["Rh", 5.467, 10.823, 33.292], ["Rh", 6.806, 8.458, 33.292], ["Rh", 1.39, 8.458, 33.292], ["Rh", 4.098, 8.458, 33.292], ["Rh", 5.437, 6.094, 33.292], ["Rh", 8.145, 6.094, 33.292], ["Rh", 2.728, 6.094, 33.292], ["Rh", 4.067, 3.73, 33.292], ["Rh", 6.775, 3.73, 33.292], ["Rh", 1.359, 3.73, 33.292], ["Mo", 1.599, 0.38, 15.598], ["Mo", 2.437, 2.933, 15.581], ["Mo", 3.265, 5.402, 15.524], ["Mo", 4.106, 8.076, 15.439], ["Mo", 5.115, 10.495, 15.446], ["Mo", 4.52, 1.313, 15.562], ["Mo", 5.397, 3.792, 15.596], ["Mo", 6.266, 6.355, 15.609], ["Mo", 7.177, 8.851, 15.343], ["Mo", 8.1, 11.447, 15.35], ["Mo", 7.541, 2.146, 15.413], ["Mo", 8.4, 4.616, 15.642], ["Mo", 1.078, 7.196, 15.621], ["Mo", 2.033, 9.751, 15.333], ["Mo", 2.988, 0.857, 13.287], ["Mo", 3.896, 3.367, 13.281], ["Mo", 4.802, 5.883, 13.287], ["Mo", 5.684, 8.405, 13.233], ["Mo", 6.515, 10.997, 13.222], ["Mo", 5.986, 1.711, 13.231], ["Mo", 6.888, 4.231, 13.298], ["Mo", 7.808, 6.713, 13.273], ["Mo", 8.68, 9.271, 13.233], ["Mo", 8.117, 0.046, 13.191], ["Mo", 0.894, 2.549, 13.272], ["Mo", 1.779, 5.058, 13.308], ["Mo", 2.686, 7.562, 13.305], ["Mo", 3.524, 10.163, 13.238], ["Mo", 4.509, 1.277, 11.011], ["Mo", 5.388, 3.814, 11.002], ["Mo", 6.275, 6.323, 11.01], ["Mo", 7.159, 8.862, 10.995], ["Mo", 8.069, 11.396, 10.98], ["Mo", 7.508, 2.131, 10.987], ["Mo", 8.398, 4.639, 11.014], ["Mo", 1.146, 7.166, 11.007], ["Mo", 2.06, 9.698, 10.995], ["Mo", 1.515, 0.432, 10.986], ["Mo", 2.392, 2.961, 11.013], ["Mo", 3.271, 5.492, 11.017], ["Mo", 4.148, 8.013, 10.995], ["Mo", 5.058, 10.558, 10.983], ["Rh", 5.366, 4.44, 24.527], ["Rh", 8.123, 4.522, 24.559], ["Rh", 2.696, 4.477, 24.654], ["Rh", 4.078, 2.151, 24.486], ["Rh", 6.752, 2.192, 24.481], ["Rh", 1.339, 2.17, 24.485], ["Rh", 4.116, 11.669, 24.44], ["Rh", 6.825, 11.649, 24.567], ["Rh", 9.488, 11.707, 24.565], ["Rh", 2.745, 9.269, 24.58], ["Rh", 5.425, 9.336, 24.519], ["Rh", 8.12, 9.289, 24.556], ["Rh", 1.398, 6.943, 24.532], ["Rh", 4.093, 6.92, 24.558], ["Rh", 6.782, 6.927, 24.449], ["Rh", 4.049, 3.731, 26.814], ["Rh", 6.765, 3.749, 26.765], ["Rh", 1.34, 3.751, 26.815], ["Rh", 2.7, 1.368, 26.749], ["Rh", 5.4, 1.383, 26.802], ["Rh", 8.1, 1.371, 26.758], ["Rh", 2.747, 10.826, 26.76], ["Rh", 5.459, 10.831, 26.762], ["Rh", 8.16, 10.821, 26.782], ["Rh", 1.368, 8.468, 26.807], ["Rh", 4.078, 8.466, 26.786], ["Rh", 6.788, 8.457, 26.766], ["Rh", 8.134, 6.137, 26.756], ["Rh", 2.722, 6.127, 26.799], ["Rh", 5.425, 6.096, 26.757], ["Rh", 2.696, 2.936, 28.961], ["Rh", 5.408, 2.939, 28.962], ["Rh", 8.111, 2.935, 28.947], ["Rh", 1.332, 0.591, 28.948], ["Rh", 4.039, 0.576, 28.949], ["Rh", 6.749, 0.585, 28.966], ["Rh", 1.398, 10.056, 28.959], ["Rh", 4.096, 10.054, 28.954], ["Rh", 6.804, 10.041, 28.977], ["Rh", 8.136, 7.684, 28.968], ["Rh", 2.734, 7.681, 28.979], ["Rh", 5.437, 7.677, 28.951], ["Rh", 6.778, 5.312, 28.945], ["Rh", 1.36, 5.318, 28.958], ["Rh", 4.075, 5.312, 28.962], ["O", 6.855, 10.369, 16.62], ["Mo", 7.325, 8.284, 19.046], ["O", 5.326, 8.899, 21.633], ["O", 1.531, 11.213, 16.743], ["Mo", 3.688, 9.796, 22.346], ["Mo", 8.143, 5.925, 22.457], ["Mo", 2.787, 3.187, 22.451], ["O", 5.066, 0.364, 19.001], ["O", 6.166, 6.58, 19.28], ["O", 4.079, 2.206, 21.24], ["Mo", 8.203, 3.269, 22.339], ["Mo", 5.571, 5.646, 22.594], ["O", 3.265, 0.082, 16.794], ["Mo", 6.656, 4.755, 19.096], ["Mo", 3.991, 2.209, 19.086], ["O", 3.039, 8.814, 20.67], ["O", 5.645, 9.532, 19.066], ["Mo", 1.263, 0.418, 22.524], ["O", 7.759, 8.694, 21.01], ["O", 4.05, 2.676, 17.003], ["O", 4.544, 6.559, 16.657], ["O", 3.41, 6.872, 18.935], ["O", 2.293, 1.286, 18.829], ["O", 1.416, 2.016, 21.443], ["O", 1.843, 10.633, 21.871], ["Mo", 4.67, 11.482, 19.151], ["Mo", 5.423, 1.336, 22.353], ["O", 2.44, 8.37, 16.77], ["O", 8.452, 4.597, 19.057], ["O", 0.974, 7.314, 19.004], ["O", 1.422, 6.986, 21.543], ["O", 6.64, 4.82, 17.003], ["O", 5.692, 3.269, 19.153], ["O", 6.891, 2.034, 21.575], ["O", 4.317, 6.512, 21.345], ["Mo", 2.015, 5.451, 18.935], ["O", 3.241, 10.347, 18.48], ["O", 7.44, 7.594, 16.931], ["O", 6.878, 4.761, 21.262], ["O", 4.261, 11.345, 20.891], ["Mo", 2.463, 8.671, 18.807], ["O", 7.805, 0.704, 19.402], ["O", 7.003, 11.424, 21.639], ["O", 3.032, 3.971, 19.103], ["Mo", 2.83, 5.904, 22.539], ["O", 0.76, 2.922, 16.735], ["Mo", 8.322, 11.655, 18.327], ["Mo", 6.9, 9.761, 22.419], ["Mo", 1.27, 8.764, 22.361], ["O", 1.592, 4.572, 21.526], ["Mo", 4.795, 7.926, 19.898], ["O", 6.319, 1.071, 16.784], ["O", 8.661, 9.792, 18.73], ["O", 1.694, 5.661, 16.932]]}, "run_times": ["r²SCAN relaxation of a bulk crystal, in our DFT code, 2 runs (1 atoms): 4 to 5 s each on 8 vCPUs (AMD EPYC).", "r²SCAN relaxation of the bulk crystals on their common plane lattice, in our DFT code (1 atoms): 86 s on 16 vCPUs (AMD EPYC).", "melting and quenching of the film with the learned potentials PET-MAD-XS and PET-MAD (199 atoms): 2,766 s on 16 vCPUs (AMD EPYC).", "r²SCAN relaxation of the stack, in our DFT code, 6 runs (199 atoms): 63 to 292 s each on one H200.", "r²SCAN single point, in our DFT code, 31 runs (70 to 199 atoms): 51 to 693 s each on one H200.", "r²SCAN relaxation of the stack, in our DFT code (199 atoms): 358 s on one H100.", "r²SCAN single point, in our DFT code (199 atoms): 752 s on one H100.", "search for the weakest rigid cut with the learned potentials PET-MAD-XS and PET-MAD, 3 runs (199 atoms): 130 to 147 s each on 16 vCPUs (AMD EPYC, Intel Xeon).", "r²SCAN relaxation of one of the parted halves, in our DFT code, 8 runs (81 to 118 atoms): 16 to 144 s each on one H200.", "PBEsol relaxation of a bulk crystal, in our DFT code (1 atoms): 7 s on 8 vCPUs (AMD EPYC).", "PBEsol relaxation of a bulk crystal, in our DFT code (1 atoms): 4 s on 16 vCPUs (AMD EPYC).", "PBEsol single point, in our DFT code, 9 runs (70 to 199 atoms): 21 to 120 s each on one H200.", "RPBE relaxation of a bulk crystal, in our DFT code (1 atoms): 6 s on 8 vCPUs (AMD EPYC).", "RPBE relaxation of a bulk crystal, in our DFT code (1 atoms): 6 s on 16 vCPUs (AMD EPYC).", "RPBE single point, in our DFT code, 9 runs (70 to 199 atoms): 31 to 86 s each on one H200.", "r²SCAN relaxation of one of the parted halves, in our DFT code (96 atoms): 22 s on one H100.", "r²SCAN transmission in our DFT code, 3 runs (344 atoms): 573 to 607 s each on one H200.", "PBEsol transmission in our DFT code (344 atoms): 538 s on one H200.", "LDA transmission in our DFT code (344 atoms): 571 s on one H200.", "r²SCAN transmission in our DFT code (344 atoms): 255 s on one H100."]}